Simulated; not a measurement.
{"formula": "KRuO4", "space_group": "I4_1/a", "property": "infrared spectrum", "method": {"name": "PBEsol+U (U = 3.5 eV on Ru), from the harmonic vibrations at Γ and the Born charges", "program": "dft", "known_error": "In our tests of r²SCAN on 200 measured infrared and Raman lines of 41 crystals, half of the frequencies were within 1.6% and nine in ten within 7%, soft ones worst, but no intensity was compared with a measurement; none of those tests was on a magnet or was in PBEsol+U."}, "notes": ["By symmetry, the optical modes are 3Ag + 5Bg + 5Eg, seen in Raman spectra alone; 4Au + 4Eu, seen in infrared spectra alone; and 3Bu, seen in neither.", "Only a few kinds of bond are examined in naming a mode's motion, so it may also stretch others.", "The magnetic order has less symmetry than the atoms, and the modes are averaged over its domains, so any splitting that it causes is left out.", "The lines are at their harmonic, transverse frequencies. Stability away from Γ wasn't calculated. Intensities are areas, averaged over directions and for a mole of the formula as it's written. A relative one has the largest as 100, and is null where symmetry forbids the line. Brackets give the direction of the field that is absorbed. Only the main shares of the kinetic energy are given.", "The remaining notes are on the crystal's structure and ground state.", "r²SCAN can choose the wrong magnetic order, or give one to a crystal that really has none."], "caution": "The crystal's structure or ground state is in some doubt; see the notes after the results.", "structure": {"origin_choice": 2, "cell": {"a": 5.652, "c": 12.607}, "sites": [["K", "4a", 0, 0.25, 0.125], ["Ru", "4b", 0, 0.25, 0.625], ["O", "16f", 0.1227, 0.0248, 0.6991]], "relaxed_in": "r²SCAN", "starting_structure": "a measured one from the Crystallography Open Database"}, "values": {"infrared_active_lines": 8, "strongest_line_cm-1": 875, "its_intensity_km_per_mol": 805, "total_intensity_km_per_mol": 1670, "highest_polar_longitudinal_frequency_cm-1": 907, "lines": [{"frequency_cm-1": 59, "symmetry": "Bg", "relative_intensity": null, "raman_active": true, "kinetic_energy": "Ru 66%, O 25%", "motion": "shifts RuO₄ groups"}, {"frequency_cm-1": 67, "symmetry": "Eg", "relative_intensity": null, "raman_active": true, "kinetic_energy": "Ru 56%, O 38%", "motion": "shifts RuO₄ groups"}, {"frequency_cm-1": 83, "symmetry": "Eu (⊥ c)", "relative_intensity": 6, "raman_active": false, "kinetic_energy": "O 79%, K 20%", "motion": "turns RuO₄ groups"}, {"frequency_cm-1": 98, "symmetry": "Eg", "relative_intensity": null, "raman_active": true, "kinetic_energy": "K 63%, O 31%"}, {"frequency_cm-1": 103, "symmetry": "Ag", "relative_intensity": null, "raman_active": true, "kinetic_energy": "O 100%", "motion": "turns RuO₄ groups"}, {"frequency_cm-1": 117, "symmetry": "Au (∥ c)", "relative_intensity": 4, "raman_active": false, "kinetic_energy": "K 79%, Ru 16%"}, {"frequency_cm-1": 127, "symmetry": "Bu", "relative_intensity": null, "raman_active": false, "kinetic_energy": "O 100%", "motion": "turns RuO₄ groups"}, {"frequency_cm-1": 130, "symmetry": "Bg", "relative_intensity": null, "raman_active": true, "kinetic_energy": "K 90%"}, {"frequency_cm-1": 130, "symmetry": "Eu (⊥ c)", "relative_intensity": 12, "raman_active": false, "kinetic_energy": "K 61%, O 28%"}, {"frequency_cm-1": 146, "symmetry": "Eg", "relative_intensity": null, "raman_active": true, "kinetic_energy": "O 65%, K 31%", "motion": "turns RuO₄ groups"}, {"frequency_cm-1": 185, "symmetry": "Au (∥ c)", "relative_intensity": 15, "raman_active": false, "kinetic_energy": "O 80%, Ru 19%", "motion": "bends RuO₄ groups"}, {"frequency_cm-1": 244, "symmetry": "Bg", "relative_intensity": null, "raman_active": true, "kinetic_energy": "O 89%", "motion": "bends RuO₄ groups"}, {"frequency_cm-1": 272, "symmetry": "Ag", "relative_intensity": null, "raman_active": true, "kinetic_energy": "O 100%", "motion": "bends RuO₄ groups"}, {"frequency_cm-1": 280, "symmetry": "Bg", "relative_intensity": null, "raman_active": true, "kinetic_energy": "O 97%", "motion": "bends RuO₄ groups"}, {"frequency_cm-1": 292, "symmetry": "Au (∥ c)", "relative_intensity": 4, "raman_active": false, "kinetic_energy": "O 97%", "motion": "bends RuO₄ groups"}, {"frequency_cm-1": 294, "symmetry": "Bu", "relative_intensity": null, "raman_active": false, "kinetic_energy": "O 100%", "motion": "bends RuO₄ groups"}, {"frequency_cm-1": 300, "symmetry": "Eu (⊥ c)", "relative_intensity": 7, "raman_active": false, "kinetic_energy": "O 81%, Ru 19%", "motion": "bends RuO₄ groups"}, {"frequency_cm-1": 326, "symmetry": "Eg", "relative_intensity": null, "raman_active": true, "kinetic_energy": "O 84%, Ru 15%", "motion": "bends RuO₄ groups"}, {"frequency_cm-1": 822, "symmetry": "Au (∥ c)", "relative_intensity": 60, "raman_active": false, "kinetic_energy": "O 87%", "motion": "stretches Ru–O antisymmetrically"}, {"frequency_cm-1": 843, "symmetry": "Bg", "relative_intensity": null, "raman_active": true, "kinetic_energy": "O 85%", "motion": "stretches Ru–O antisymmetrically"}, {"frequency_cm-1": 868, "symmetry": "Eg", "relative_intensity": null, "raman_active": true, "kinetic_energy": "O 81%, Ru 19%", "motion": "stretches Ru–O antisymmetrically"}, {"frequency_cm-1": 874, "symmetry": "Bu", "relative_intensity": null, "raman_active": false, "kinetic_energy": "O 100%", "motion": "stretches Ru–O symmetrically"}, {"frequency_cm-1": 875, "symmetry": "Eu (⊥ c)", "relative_intensity": 100, "raman_active": false, "kinetic_energy": "O 81%, Ru 19%", "motion": "stretches Ru–O antisymmetrically"}, {"frequency_cm-1": 889, "symmetry": "Ag", "relative_intensity": null, "raman_active": true, "kinetic_energy": "O 100%", "motion": "stretches Ru–O symmetrically"}]}, "ground_state": {"method": "r²SCAN", "program": "dft", "energy_above_hull_meV_per_atom": 0, "magnetic_order": "antiferromagnetic"}, "notes_on_the_results": {"notes": ["In r²SCAN the gap is under 0.3 eV, so the crystal was relaxed again in PBEsol+U, with a U of 3.5 eV on Ru. These results are for that crystal, and the structure that is given is the one from which it began. The new cell is 0.2% larger, and its gap on the k-mesh is 0.32 eV.", "The Born charges, as means over directions and each element's atoms, are 1.42 for K, 2.96 for Ru and −1.09 for O. A line's dipole needn't follow from the mean Born charges, since their principal values run from −2.11 to −0.49 for O.", "The remaining notes are on the crystal's structure and ground state.", "Without a U, the gap in r²SCAN of a compound with moments on an open d shell can be several times too narrow.", "The ground state leaves out spin–orbit coupling, which is strong on Ru, and can change or remove the moments, and with them the order and any gap."]}, "run_times": {"this_property": ["PBEsol+U single point, 4 runs (12 atoms, spin-polarised): from 9 s (32 k-points, light settings) to 16 s (45 k-points) on 4 vCPUs (AMD EPYC), summing to 49 s.", "PBEsol+U single point (12 atoms, 256 k-points, spin-polarised): 13 s on 16 vCPUs (AMD EPYC).", "PBEsol+U search for the lowest filling of the orbitals, 2 runs (12 atoms, 16 k-points, spin-polarised, light settings): 6 to 29 s each on 4 vCPUs (AMD EPYC).", "PBEsol+U relaxation, 2 runs (12 atoms, spin-polarised): 16 s (180 k-points, 2 steps) and 18 s (96 k-points, 7 steps) on 16 vCPUs (AMD EPYC).", "PBEsol+U single point with band energies, 2 runs (12 atoms, 180 k-points, spin-polarised): 17 s (bands at 65 k-points) and 27 s (bands at 181 k-points) on 16 vCPUs (AMD EPYC).", "PBEsol+U DFPT Γ-point phonons, permittivity and Born charges with their ground state (12 atoms, 180 k-points, 288-point k-mesh for the field's response in a reduced basis, 576-point k-mesh for the sum of the electric susceptibility, spin-polarised): 25 min on 16 vCPUs (AMD EPYC).", "Together these used 7.2 vCPU-hours."]}}